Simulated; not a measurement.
{"formula": "Fr3Fe2Cl8", "space_group": "C2/m", "property": "band gap", "method": {"name": "HSE06, without phonons or spin–orbit coupling", "program": "dft", "known_error": "In our tests HSE06 and r²SCAN disagreed on which magnets are half-metals, as on Co₂MnSi and Co₂FeSi, and we have no test of one spin's gap against measurement."}, "notes": ["HSE06 exaggerates a metal's splitting of the spins, and can make a half-metal of one that really has no such gap, or no moments.", "The calculation keeps the crystal's symmetry, so it could miss a gap that needs orbitals or charges to order, or atoms to pair.", "The remaining notes are on the crystal's structure and ground state.", "Nearly all the compounds of Fr from which the hull is built are copies of like elements' compounds, so a missing competing phase is likelier than usual.", "r²SCAN+U+rVV10 can choose the wrong magnetic order, or give one to a crystal that really has none.", "With a U, an order of the d orbitals can distort a crystal far more than it really does."], "caution": "The crystal's structure or ground state is in some doubt; see the notes after the results.", "values": {"band_gap_eV": 0.0, "gap_of_one_spin_eV": 6.0, "sizes_of_the_largest_moments_within_atomic_spheres_μB": {"Fe": 3.75}}, "structure": {"cell": {"a": 12.608, "b": 7.226, "c": 10.323, "beta": 113.19}, "sites": [["Fr", "2a", 0, 0, 0], ["Fr", "4i", 0.2072, 0, 0.6218], ["Fe", "4i", 0.4092, 0, 0.2257], ["Cl", "4i", 0.2668, 0, 0.3066], ["Cl", "4i", 0.3302, 0, 0.9888], ["Cl", "8j", 0.0216, 0.2496, 0.3122]], "relaxed_in": "r²SCAN+U+rVV10 (U = 2.5 eV on Fe)", "starting_structure": "a guess, made by putting other elements into another crystal's structure, with its cell estimated from like compounds, by learned potentials and a fit to DFT's volumes"}, "ground_state": {"method": "r²SCAN+U+rVV10", "program": "dft", "energy_above_hull_meV_per_atom": 47, "band_gap_eV": 0.0, "band_gap_with_spin_orbit_eV": 0.0, "magnetic_order": "ferromagnetic", "kind_of_order_is_decided_in_this_method": false}, "notes_on_the_results": {"notes": ["The bands touch, cross or nearly do, so any gap is under 0.05 eV.", "The band edges aren't followed once the gap has closed, so how far the bands overlap or have crossed is unknown.", "It is a half-metal in HSE06: the majority spin has a gap of 6.00 eV, with the Fermi level about 2.4 eV above the gap's lower edge.", "In r²SCAN+U+rVV10 it is a half-metal too.", "The remaining notes are on the crystal's structure and ground state.", "The crystal's relaxation began in space group R-3m with 13 atoms in the primitive cell, and didn't keep that symmetry.", "The magnetic order is undecided, since the lowest states are too close to rank with confidence.", "The crystal comes out as a metal with its U, which suits insulators: a U favours moments, and an order of charges or orbitals that would open a gap can be missed."]}, "run_times": {"this_property": ["HSE06 single point with band energies, 2 runs (13 atoms, 18 k-points, bands at 8 k-points, spin-polarised): 52 to 58 s each on 32 vCPUs (Intel Xeon).", "PBEsol+U single point, 2 runs (13 atoms, 9 k-points, spin-polarised): 20 to 22 s each on 4 vCPUs (Intel Xeon).", "PBEsol+U search for the lowest filling of the orbitals (13 atoms, 9 k-points, spin-polarised, light settings): 5.0 min on 4 vCPUs (Intel Xeon).", "Together these used 81 vCPU-minutes."]}}